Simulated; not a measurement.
{"formula": "BiCrSe2", "space_group": "P2_1/m", "property": "plasma frequency and Fermi velocity", "method": {"name": "r²SCAN+rVV10", "program": "The DFT code and BoltzTraP2 26.3.1", "known_error": "In our tests on 28 metals, its plasma frequencies missed the measured ones by 13% in the median and were mostly too high, most of all in the magnets Fe and FeSn, at 1.7 and 2.6 times the measured."}, "notes": ["BoltzTraP2 interpolated the bands from 1113 irreducible k-points. The sums over the Fermi surface are at 300 K, without spin–orbit coupling. The plasma frequency is Drude's, unscreened. All electrons are taken to have one mean free path λ, which isn't calculated. Correlations that make electrons heavier are left out.", "These are the figures of the magnetic order that is given, and can change much with that order.", "The remaining notes are on the crystal's structure and ground state.", "Without a U, r²SCAN+rVV10 can turn an insulating sulfide or selenide with moments into a metal, as r²SCAN did GaV₄S₈ in our tests, though most such metals had no gap in HSE06 either.", "r²SCAN+rVV10 can give a metal moments that are too large, or that the real one lacks, and can choose the wrong order."], "caution": "The crystal's structure or ground state is in some doubt; see the notes after the results.", "values": {"plasma_frequency_eV": 4.34, "rms_fermi_velocity_1e5_m_per_s": 11.0, "resistivity_times_mean_free_path_1e-16_ohm_m2": 29.1, "lowest_plasma_frequency_eV": 0.93, "highest_plasma_frequency_eV": 5.46, "resistivity_times_mean_free_path_along_best_axis_1e-16_ohm_m2": 18.4, "resistivity_times_mean_free_path_along_worst_axis_1e-16_ohm_m2": 574}, "structure": {"cell": {"a": 6.226, "b": 3.633, "c": 8.827, "beta": 103.57}, "sites": [["Bi", "2e", 0.2477, 0.25, 0.0028], ["Cr", "2e", 0.7536, 0.25, 0.4983], ["Se", "2e", 0.1396, 0.25, 0.6652], ["Se", "2e", 0.3616, 0.25, 0.3417]], "relaxed_in": "r²SCAN+rVV10", "starting_structure": "a calculated one from the Alexandria database"}, "ground_state": {"method": "r²SCAN+rVV10", "program": "dft", "energy_above_hull_meV_per_atom": 17, "magnetic_order": "antiferromagnetic", "kind_of_order_is_decided_in_this_method": false}, "notes_on_the_results": {"notes": ["The plasma frequency is 5.46 eV along b, 5.09 along a and 0.93 normal to the ab plane, with a root mean square of 4.34. On their own k-mesh, these sums have 0.14 states per eV and atom at the Fermi level.", "The resistivity times λ is 18.4 × 10⁻¹⁶ Ω m² along b, 21.3 along a and 574 normal to the ab plane, with a harmonic mean of 29.1.", "The remaining notes are on the crystal's structure and ground state.", "The crystal's relaxation began in space group P3m1 with 4 atoms in the primitive cell, and didn't keep that symmetry.", "The magnetic order is undecided, since the lowest states are too close to rank with confidence.", "The pattern of the opposed spins is in doubt, since the order that was lowest in rougher runs seems to lack a change of structure by which the ground state gained.", "Spin–orbit coupling takes the ground state's density of states at the Fermi level from 0.15 to 0.19 per eV per atom."]}, "run_times": {"this_property": ["r²SCAN+rVV10 single point with band energies, 8 runs (16 atoms, 864 k-points, spin-polarised): from 92 s (bands at 557 k-points) to 4.0 min (bands at 320 k-points) on 16 vCPUs, summing to 23 min.", "BoltzTraP2, band interpolation and Boltzmann transport, 4 runs (16 atoms, 14 bands): from 17 s (407 irreducible k-points) to 33 s (1,113 irreducible k-points) on 4 vCPUs (AMD EPYC), summing to 91 s.", "Together these used 6.2 vCPU-hours."]}}